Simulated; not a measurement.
{"formula": "Na2ZnSiO4", "space_group": "Pc", "property": "piezoelectric response", "method": {"name": "r²SCAN, from the Berry phases and stresses of strained cells, the Born charges and the vibrations at Γ, at 0 K", "program": "dft", "known_error": "In our tests of r²SCAN on three crystals like wurtzite, d₃₃ was 2 to 20% from the measured one, and a soft crystal's coefficients, or those whose electrons' and atoms' parts largely cancel, can be much further off."}, "notes": ["The coefficients are the independent ones of one domain, in Voigt's notation, with x along a and y in the plane of a and b. e is for a held strain, and d for a free crystal. Both change sign in the inverted crystal.", "The remaining notes are on the crystal's structure and ground state.", "The gap in r²SCAN is typically 20 to 30% too narrow, by our tests."], "structure": {"cell": {"a": 5.234, "b": 5.447, "c": 8.751, "beta": 126.93}, "sites": [["Na", "2a", 0, 0.1836, 0], ["Na", "2a", 0.2597, 0.3223, 0.7552], ["Zn", "2a", 0.496, 0.188, 0.5058], ["Si", "2a", 0.7392, 0.3128, 0.2532], ["O", "2a", 0.0711, 0.2092, 0.4471], ["O", "2a", 0.4563, 0.2896, 0.28], ["O", "2a", 0.6291, 0.1584, 0.0613], ["O", "2a", 0.7904, 0.3976, 0.7258]], "relaxed_in": "r²SCAN", "starting_structure": "a measured one from the Crystallography Open Database"}, "values": {"largest_longitudinal_e_C_per_m2": 0.86, "largest_longitudinal_d_pC_per_N": 12.3, "largest_shear_d_pC_per_N": 19.7, "size_of_hydrostatic_d_pC_per_N": 2.1, "largest_longitudinal_g_mV_m_per_N": 170, "largest_thickness_coupling_k2_percent": 9.1, "largest_shear_thickness_coupling_k2_percent": 18.0, "largest_clamped_film_e31f_C_per_m2": 0.99, "largest_harvesting_figure_GPa": 15.9, "e_C_per_m2": {"e11": -0.86, "e12": 0.33, "e13": 0.53, "e15": 0.01, "e24": -0.04, "e26": 0.32, "e31": 0.05, "e32": -0.01, "e33": -0.01, "e35": 0.33}, "d_pC_per_N": {"d11": -12.3, "d12": -1.1, "d13": 11.2, "d15": 1.1, "d24": -0.9, "d26": 13.6, "d31": 0.4, "d32": -0.4, "d33": 0.1, "d35": 6.7}, "elastic_constants_GPa": {"C11": 131, "C12": 39.7, "C13": 70.7, "C22": 125, "C23": 84.7, "C33": 132, "C44": 48.8, "C55": 49.4, "C66": 23.8, "C15": 1.2, "C25": 2.4, "C35": -2.4, "C46": 0.7}}, "ground_state": {"method": "r²SCAN", "program": "dft", "energy_above_hull_meV_per_atom": 0, "magnetic_order": "none"}, "notes_on_the_results": {"notes": ["The longitudinal e is largest in size along a, at −0.86 C/m². Of that, +0.30 comes from the electrons with the atoms held, and −1.16 from the atoms' shifts.", "A plate's most nearly longitudinal thickness vibration has a coupling k² of up to 9.1%, with the plate's normal along (x, y, z) = (−1.00, 0.00, 0.02). Along it, the static permittivity with the cell held is 6.3, and the stiffness against stretching is 131 GPa. A shear thickness vibration's k² is up to 18.0%, with the normal along (x, y, z) = (−0.82, 0.00, 0.57). Its motion is along (x, y, z) = (0.62, 0.00, 0.79), with an e of 0.62 C/m² in size and a stiffness at zero field of 33.4 GPa. The static permittivity along that normal is 5.9.", "In a film that its substrate holds in the plane, the transverse coefficient e₃₁,f, which is the charge on its faces for a stretch in the plane, is up to 0.99 C/m² in size, with the film's normal along a. With that normal, e₃₁,f is +0.99 C/m² for a stretch along (x, y, z) = (0.00, 0.00, 1.00), against +0.59 for one across that. Of the +0.99, −0.35 comes from the electrons with the atoms held, and +1.34 from the atoms' shifts. The harvesting figure e₃₁,f²/ε is up to 15.9 GPa, with the normal along a, where the film's relative permittivity is 7.0.", "In size, the largest longitudinal d is 12.3 pC/N, along a. The largest voltage coefficient g of a plate with electrodes on its faces, which is d over the free crystal's permittivity, both along its normal, is 170 mV m/N, along a. The largest shear coefficient of any cut is 19.7 pC/N in size, with the field along (x, y, z) = (0.85, 0.00, 0.53), and the shear in a plane that contains the field. The hydrostatic coefficient, which is the polarisation that an equal pressure on all sides gives, is 2.1 pC/N in size."]}, "run_times": {"this_property": ["r²SCAN DFPT Γ-point phonons, permittivity and Born charges with their ground state (16 atoms, 54 k-points, further k-points of its own for the field's response): 25 s on 16 vCPUs (AMD EPYC).", "r²SCAN single point with Berry-phase polarisation, 9 runs (16 atoms, 100 k-points): 27 to 78 s each on 4 vCPUs, summing to 7.2 min.", "Together these used 36 vCPU-minutes."]}}